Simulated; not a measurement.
{"formula": "Y3ZrZn2", "space_group": "P4/mmm", "property": "orbital make-up of the electronic states", "method": {"name": "r²SCAN, with Löwdin's projections of the states", "program": "our DFT code", "known_error": "In our tests on 61 crystals, our DFT code and VASP agreed within 0.05 eV on a centre and 1 point on a share nine times in ten, but another choice of orbitals often changes a share by 10 to 60% of itself, and typically moves a centre by 0.1 eV, or by 0.3 for an early metal's d and 0.7 for a metal's p."}, "notes": ["Our DFT code projects the states on free atoms' orbitals, made orthogonal by Löwdin's method, and our own script averages over energy, so counts and shares are approximate.", "A shell's centre is the mean energy of the middle 80% of its filled states, over all its element's atoms, and its marks are the means around their 10% and 90% points. Its count includes its share of the bonds, so a formally empty shell has one too.", "In our tests against measurement (in arXiv:1505.05245 and arXiv:2007.11150), r²SCAN put the d states of Zn and Cd 1.6 to 3.2 eV too high.", "Energies are from the Fermi level, and states are counted down to −17 eV. A shell may have gaps between its marks, so its centre is a mean and needn't be a level. Weight in a distant band can pull a mark far out, and the centre too.", "Densities of states are of both spins, and are converged to about 5%, except beside narrow peaks and in dips. Those at the Fermi level are averaged over about 0.1 eV, so beside a steep edge they take in its tail.", "The rest of the states lies in shells that aren't named, such as most elements' outer s, or in no orbital, as between the atoms. Most metals' empty p shells aren't projected on, so their neighbours' counts and shares take in part of that weight.", "The d shell of Y is wide enough to take in part of the neighbours' states, so its weight in the filled states and at the Fermi level can be too high.", "The remaining notes are on the crystal's structure and ground state.", "r²SCAN can give a metal moments that are too large, or that the real one lacks, and can choose the wrong order."], "structure": {"cell": {"a": 3.512, "c": 11.886}, "sites": [["Y", "1a", 0, 0, 0], ["Y", "2g", 0, 0, 0.307], ["Zr", "1d", 0.5, 0.5, 0.5], ["Zn", "2h", 0.5, 0.5, 0.1526]], "relaxed_in": "r²SCAN", "starting_structure": "a calculated one from the Alexandria database"}, "values": {"filled_shells": {"Y 4d": {"electrons_per_atom": 2.4, "centre_eV": -1.47, "lower_mark_eV": -4.2, "upper_mark_eV": -0.2}, "Zr 4d": {"electrons_per_atom": 3.1, "centre_eV": -0.9, "lower_mark_eV": -1.9, "upper_mark_eV": -0.2}, "Zn 3d": {"electrons_per_atom": 9.9, "centre_eV": -7.21, "lower_mark_eV": -7.3, "upper_mark_eV": -7.1}}, "states_at_the_fermi_level_per_eV_per_atom": 0.92, "mean_states_per_eV_per_atom_in_ranges_from_the_fermi_level": {"−1.5 to 0 eV": 0.93, "−0.3 to 0 eV": 0.97, "0 to 0.3 eV": 0.89, "0 to 1.5 eV": 0.78}, "shares_at_the_fermi_level_percent": {"Y 4d": 57, "Zr 4d": 17, "Zn 3d": 1, "the rest": 26}, "states_at_the_fermi_level_per_eV_per_atom_of_its_element": {"Y 4d": 1.04, "Zr 4d": 0.93, "Zn 3d": 0.019}}, "ground_state": {"method": "r²SCAN", "program": "our DFT code", "energy_above_hull_meV_per_atom": 69, "magnetic_order": "antiferromagnetic"}, "notes_on_the_results": {"notes": ["Within 1.5 eV of the Fermi level the density of states, per eV and atom and averaged over about 0.1 eV, is highest (1.19) at −0.95 eV. It stays above half of that from −1.93 to +1.08 eV, which reaches beyond those 1.5 eV. Within 1.5 eV of the Fermi level it is lowest (0.59) at +1.15 eV."]}, "run_times": {"this_property": ["Our DFT code, r²SCAN single point with density of states (12 atoms, 147 k-points, 1,014-point k-mesh for the density of states, spin-polarised): 49 s on 16 vCPUs (Intel Xeon)."]}}